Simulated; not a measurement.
{"formula": "MnGaNbO6", "space_group": "P4_2nm", "property": "Bader charges", "method": {"name": "r²SCAN+U (U = 1.7 eV on Mn), with Bader's analysis of the density", "program": "our DFT code", "known_error": "In our tests on over 100 crystals, our DFT code's and VASP's mean charges of an element differed by 0.01 e in the median, and by about 0.3 e at most, in perchlorates, where our DFT code's match a calculation with all the electrons."}, "notes": ["A Bader charge is not an oxidation state: in a salt it's usually smaller, and in an alloy it also counts how the atoms share the space.", "Our own script averages the atoms' charges, and gives any maximum of the density on a bond between two like atoms of a non-metal or metalloid to those atoms.", "The remaining notes are on the crystal's structure and ground state.", "In our tests on oxides, the gap in r²SCAN with a U missed measured ones by 0.5 eV on average, and was about as often too wide as too narrow.", "r²SCAN+U can choose the wrong magnetic order, or give one to a crystal that really has none."], "structure": {"cell": {"a": 4.569, "c": 8.895}, "sites": [["Mn", "2a", 0, 0, 0], ["Ga", "2a", 0, 0, 0.3318], ["Nb", "2a", 0, 0, 0.665], ["O", "4c", 0.1907, 0.1907, 0.1615], ["O", "4c", 0.1932, 0.1932, 0.8375], ["O", "4c", 0.2046, 0.2046, 0.5011]], "relaxed_in": "r²SCAN+U (U = 1.7 eV on Mn)", "starting_structure": "a calculated one from the Alexandria database"}, "values": {"mean_charges_e": {"Mn": 2.07, "Ga": 2.05, "Nb": 2.92, "O": -1.17}, "mean_basin_volumes_Å3": {"Mn": 6.7, "Ga": 6.9, "Nb": 8.8, "O": 11.7}}, "ground_state": {"method": "r²SCAN+U", "program": "our DFT code", "energy_above_hull_meV_per_atom": 33, "magnetic_order": "antiferromagnetic"}, "run_times": {"this_property": ["Our DFT code, r²SCAN+U single point with Bader charges (36 atoms, 128 k-points, spin-polarised): 37 s on 16 vCPUs (AMD EPYC)."]}}